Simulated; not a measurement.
{"formula": "CrAmCmHfO6", "space_group": "F-43m", "property": "refractive index and optical absorption", "method": {"name": "r²SCAN+U by independent particles, moved to HSE06's gap, without excitons, local fields, phonons or spin–orbit coupling", "program": "dft", "known_error": "In our test on PbTe, whose gap spin–orbit coupling nearly closes, this method falsely made it a solar cell of 28% efficiency."}, "notes": ["Spin–orbit coupling, which is left out, may change the gap and this spectrum.", "HSE06 can hold up moments and open a false gap in a compound that is really a metal, as many with one d electron or a mixed valence are.", "The onsets share the error of HSE06's gap. We have no test on such magnets, and in our tests on four magnetic dioxides of actinides HSE06 missed the measured gap by 0.3 eV on average.", "The remaining notes are on the crystal's structure and ground state.", "Nearly all the compounds of Am and Cm from which the hull is built are copies of like elements' compounds, so a missing competing phase is likelier than usual.", "A partly filled 5f shell has several states in r²SCAN, and a calculation can end in one that is up to 0.1 eV per atom above the lowest, with another gap and another ranking of the magnetic orders. In our tests against measurement, r²SCAN bound trivalent americium too weakly, by about 0.8 eV for each Am atom, and tetravalent by 0.4. So it can make americium divalent where it really isn't.", "The ground state's moments on americium are the spins alone, without the orbital moments that spin–orbit coupling brings. In trivalent americium, the usual kind, the orbital moment cancels the spin, so americium may really have no moment.", "r²SCAN puts the filled 5f levels of americium too high and the empty ones too low, so the real gap may be much wider than r²SCAN's, as it was by 1.5 to 2 eV in our tests of three dioxides.", "With spin–orbit coupling a gap in r²SCAN+U is usually too narrow, so it needn't be nearer the real one than the gap without.", "r²SCAN+U can choose the wrong magnetic order, or give one to a crystal that really has none."], "caution": "Some of these results are doubtful; see the notes after them.", "structure": {"cell": {"a": 7.958}, "sites": [["Cr", "4a", 0, 0, 0], ["Am", "4c", 0.25, 0.25, 0.25], ["Cm", "4d", 0.75, 0.75, 0.75], ["Hf", "4b", 0.5, 0.5, 0.5], ["O", "24f", 0.2443, 0, 0]], "relaxed_in": "r²SCAN+U (U = 1 eV on Cr)", "starting_structure": "a guess, made by putting other elements into another crystal's structure, with its cell estimated from like compounds, by learned potentials and a fit to DFT's volumes"}, "values": {"refractive_index_at_long_wavelengths": 2.64, "electronic_permittivity": 6.94, "refractive_index_at_589_nm": 0.4, "abbe_number": null, "onset_of_direct_absorption_at_1_per_μm_eV": 1.52, "onset_above_band_gap_eV": 0.13, "onset_of_direct_absorption_at_10_per_μm_eV": 1.54, "direct_absorption_at_589_nm_per_μm": 32, "efficiency_of_an_ideal_solar_cell_0.5_μm_thick_by_direct_absorption_percent": 28.4}, "ground_state": {"method": "r²SCAN+U", "program": "dft", "energy_above_hull_meV_per_atom": 172, "magnetic_order": "ferrimagnetic"}, "notes_on_the_results": {"notes": ["Spin–orbit coupling takes much of r²SCAN+U's gap, so this spectrum, which lacks it, may be far from the real one.", "Every transition is moved up by 1.33 eV, which makes the least direct gap 1.52 eV, as in HSE06. The band gap in HSE06 is 1.39 eV, and without phonons nothing is absorbed between the two.", "The transition across r²SCAN+U's least direct gap, at L, is weak: its Kane energy 2|p|²/m is 0.04 eV, as a mean over polarisations. That is summed over the 3 transitions within about 0.03 eV of the lowest. No transition at that point up to 3.0 eV higher has a mean Kane energy of 1 eV. But absorption is strong just above that gap, so the transition across the least direct gap doesn't describe the edge.", "Up to 9 eV, the mean ε₂, smoothed by 0.1 eV, has peaks of 12 at 1.9 eV, 1.1 at 3.6 eV and 8.2 at 8.6 eV.", "Light of 589 nm lies above the direct gap, so the index there is the real part of a complex one, which we haven't tested and which can change fast with the wavelength. The index doesn't rise from 656 nm to 486, where it is 4.64 and 1.98, so it has no Abbe number.", "Sunlight (AM1.5G) offers 33.2 mA/cm² above the band gap of 1.39 eV, of which a film 500 nm thick on a mirror, with no reflection at its front, absorbs 28.2 by direct transitions. With only the radiative loss of a perfect absorber with that gap, a film's efficiency would be 28.4%. That is as uncertain as the absorption near the edge.", "The shift exceeds the gap that it corrects, so the strength of the absorption near the edge is uncertain. Where that absorption is strong, the index is uncertain too, even at long wavelengths. In a magnet one shift for all transitions is crude, and those within an ion's own shell, which colour many such crystals, are missing. With Am and Cm, spin–orbit coupling could lower the edge by anything from almost nothing to about 1.2 eV, and no value from this spectrum is corrected for that. If p, d or f levels of Am and Cm form a band edge, spin–orbit coupling mixes them, which can brighten a weak or forbidden transition, though not one that parity forbids. r²SCAN+U misplaces the f levels of Am and Cm, so the transitions from or to them are unreliable.", "The remaining notes are on the crystal's structure and ground state.", "The lowest calculated mixture of competing phases rests on the fitted energy of Cr, with which that metal's compounds are usually off by 0.1 eV for each of its atoms, and seldom by over 0.3. Alloys and other metal-rich compounds of Cr are left out in r²SCAN+U, and one of them might lower the mixture."]}, "run_times": {"this_property": ["HSE06 single point with band energies (10 atoms, 4×4×4 k-mesh, bands at 1 k-point, spin-polarised): 67 s on 16 vCPUs (Intel Xeon).", "PBEsol+U single point (10 atoms, 3×3×3 k-mesh, spin-polarised): 10 s on 4 vCPUs (Intel Xeon).", "HSE06 single point (10 atoms, 4×4×4 k-mesh, spin-polarised): 33 s on 16 vCPUs (Intel Xeon).", "r²SCAN+U single point with independent-particle optics, 2 runs (10 atoms, 7×7×7 k-mesh, spin-polarised): 84 s (1 k-point for the optics, 47 empty bands) and 10 min (63 empty bands, k·p interpolation between the k-points) on 4 vCPUs (Intel Xeon).", "Together these used 74 vCPU-minutes."]}}